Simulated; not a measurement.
{"formula": "NiTa2O6", "space_group": "P4_2/mnm", "property": "the electronic and static permittivities, Born charges and optical vibrations at Γ", "method": {"name": "the dielectric response, starting from the crystal as relaxed in r²SCANh", "program": "our DFT code", "run_in": "PBEsol+U", "as_run": ["Perturbation theory here doesn't take r²SCANh with spin, so the crystal was relaxed again in PBEsol+U, with a U of 6.2 eV on Ni. Its cell is then 0.7% larger, and its gap on the k-mesh is 2.94 eV."], "in_general": "Perturbation theory gives the electronic permittivity and Born charges, without dispersion corrections. Where it can't take the ground state's functional, the crystal is relaxed in another. Harmonic vibrations give the ions' part. Against measurements, r²SCAN's electronic permittivity was typically 5% off (HSE06's 2%), at worst 31% high or 66% low, and the top frequency 3%. Across 120 crystals, r²SCAN's static permittivity was typically 4% off below 20, and 21% above. Our DFT code gives the electrons' response and force constants. A repeat uses VASP. Our own scripts take slopes where VASP gives only forces or Berry phases, impose symmetry and sum rules, find the modes, and apply Gonze and Lee's formulas.", "caveats": ["In our tests on other crystals, without a U, PBEsol's electronic permittivity was typically 10% above measurement, and more at narrow gaps."]}, "notes": ["Our DFT code calculated the response to a field and the vibrations at Γ by perturbation theory in PBEsol+U, for the relaxed crystal, in its magnetic order and averaged over that order's domains."], "values": {"electronic_permittivity": 5.66, "static_permittivity": 30.6, "refractive_index": 2.378, "birefringence": 0.113, "lowest_optical_vibration_at_Γ_in_cm⁻¹": 32, "highest_vibration_at_Γ_without_the_longitudinal_shift_in_cm⁻¹": 871, "highest_vibration_at_Γ_with_the_longitudinal_shift_in_cm⁻¹": 871}, "structure": {"cell": {"a": 4.716, "c": 9.086}, "sites": [["Ni", "2a", 0, 0, 0], ["Ta", "4e", 0, 0, 0.3314], ["O", "4f", 0.3098, 0.3098, 0], ["O", "8j", 0.2973, 0.2973, 0.3259]], "relaxed_in": "r²SCANh", "starting_structure": "a measured one from the Crystallography Open Database"}, "notes_on_the_results": {"notes": ["Perturbation theory here doesn't take r²SCANh with spin, so the crystal was relaxed again in PBEsol+U, with a U of 6.2 eV on Ni. Its cell is then 0.7% larger, and its gap on the k-mesh is 2.94 eV. In our tests on other crystals, without a U, PBEsol's electronic permittivity was typically 10% above measurement, and more at narrow gaps.", "Electronic permittivity ε∞, with the ions held: 5.48 in the plane of a and b and 6.02 along c, with a mean of 5.66. Well below the gap and above the vibrations, the mean gives a refractive index of 2.378, and the birefringence is 0.113, with the higher index for a field along c.", "Born charges in e, as means over directions: Ni +2.33 (principal values +1.87, +2.54 and +2.59), Ta +7.35 (principal values +6.13, +7.89 and +8.04), O1 −2.69 (principal values −4.06, −2.81 and −1.19), O2 −2.92 (principal values −5.32, −2.20 and −1.24).", "Static permittivity, with the ions free and the cell held: 28.4 in the plane of a and b and 35.2 along c, with a mean of 30.6. Of the 25.0 that the ions add to the mean, 8.42 comes from the vibration at 278 cm⁻¹ (kinetic energy 73% O and 20% Ni), 6.60 from that at 235 cm⁻¹ (39% Ni, 35% O and 26% Ta) and 2.77 from that at 192 cm⁻¹ (61% Ni, 25% Ta and 14% O). The polar vibrations' mean frequency, weighted by what each adds and taken over inverse squares, is 256 cm⁻¹.", "Optical vibrations at Γ, without the longitudinal shift, run from 32 to 871 cm⁻¹, and number 51. The lowest one's kinetic energy is 99% Ta, and the highest one's 99% O. With the field that a long polar wave brings, the polar vibrations reach 859 cm⁻¹ at most, so the highest frequency is still the 871 of one that isn't polar."]}, "run_times": {"this_calculation": ["Our DFT code, PBEsol+U single point (36 atoms, 24 k-points, spin-polarised): 22 s on 4 vCPUs (AMD EPYC).", "Our DFT code, PBEsol+U single point (36 atoms, 90 k-points, spin-polarised): 23 s on 16 vCPUs (AMD EPYC).", "Our DFT code, PBEsol+U relaxation (36 atoms, 24 k-points, spin-polarised, 6 steps): 59 s on 16 vCPUs (AMD EPYC).", "Our DFT code, PBEsol+U single point with band energies, 2 runs (36 atoms, 90 k-points, spin-polarised): 42 s (bands at 15 k-points) and 68 s (bands at 55 k-points) on 16 vCPUs (AMD EPYC).", "Our DFT code, PBEsol+U DFPT Γ-point phonons, permittivity and Born charges with their ground state (36 atoms, 24 k-points, 96-point k-mesh for the field's response in a reduced basis, spin-polarised): 44 min on 16 vCPUs (AMD EPYC).", "Together these used 12 vCPU-hours."]}}